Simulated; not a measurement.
{"formula": "KBaSeBr", "space_group": "P4/mmm", "property": "spin–orbit splittings at the band edges", "method": {"name": "r²SCAN with spin–orbit coupling", "program": "dft", "known_error": "In our tests on 11 semiconductors with no atom heavier than tellurium, r²SCAN's split-off energies were typically 5% under the measured ones (in Carrier and Wei, arXiv:cond-mat/0403409), while its gaps are usually too narrow, and its spin splittings have had only one test against measurement (Sakano et al., arXiv:1205.3005)."}, "notes": ["The bands, and so the gap, were made self-consistent with spin–orbit coupling, with no atom moved.", "The crystal has an inversion, which with time reversal keeps every level twofold, so no band's spins are split.", "The remaining notes are on the crystal's structure and ground state.", "The gap in r²SCAN+rVV10 is typically 20 to 30% too narrow, by our tests."], "structure": {"cell": {"a": 4.624, "c": 6.638}, "sites": [["K", "1a", 0, 0, 0], ["Ba", "1d", 0.5, 0.5, 0.5], ["Se", "1b", 0, 0, 0.5], ["Br", "1c", 0.5, 0.5, 0]], "relaxed_in": "r²SCAN+rVV10", "starting_structure": "a calculated one from the Alexandria database"}, "values": {"r²SCAN_gap_without_the_coupling_eV": 2.71, "r²SCAN_gap_with_the_coupling_eV": 2.56, "valence_top_at": "Γ", "conduction_bottom_at": "Γ", "valence_spin_splitting_meV": 0, "valence_spin_splitting_coefficient_α_eV_Å": 0, "conduction_spin_splitting_meV": 0, "conduction_spin_splitting_coefficient_α_eV_Å": 0}, "ground_state": {"method": "r²SCAN+rVV10", "program": "dft", "energy_above_hull_meV_per_atom": 54, "magnetic_order": "none"}, "notes_on_the_results": {"notes": ["Without the coupling, neither edge is a threefold level that lies clear of the other bands, so no split-off energy is given."]}, "run_times": {"this_property": ["r²SCAN single point, 2 runs (4 atoms): 4 s (64 k-points) and 12 s (256 k-points) on 4 vCPUs (Intel Xeon).", "r²SCAN single point with band energies, 6 runs (4 atoms, 64 k-points): from 6 s (bands at 6 k-points) to 10 s (bands at 66 k-points) on 4 vCPUs (Intel Xeon), summing to 48 s.", "r²SCAN+SOC single point with band energies (4 atoms, 64 k-points, with a search for the band edges over many further k-points): 6 s on 16 vCPUs (Intel Xeon).", "Together these used 5.9 vCPU-minutes."]}}